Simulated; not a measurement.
{"formula": "Ag2FeAlO4", "space_group": "P-3m1", "property": "effective masses", "method": {"name": "r²SCAN+U without spin–orbit coupling or phonons, as the bare bands' conductivity masses, averaged over each edge's carriers at 300 K", "program": "The DFT code and BoltzTraP2 26.3.1"}, "notes": ["A carrier's mass is the harmonic mean over directions.", "The distance to the next band is the least at one k-point, among the states within 0.1 eV of the edge.", "The masses are averaged over magnetic domains.", "The moments are held in their order, which a real crystal may have lost at 300 K. Another order, even of nearly the same energy, can halve or double a heavy mass.", "The magnetic cell is 4 times as large as the crystal's primitive cell. That folds the bands, so the next band can be the same one, brought from another wavevector.", "These masses can depend strongly on the U, and with the same U two codes differed by a quarter in one of our tests. Real carriers in such a crystal may hop as small polarons, which are left out.", "The remaining notes are on the crystal's structure and ground state.", "In our tests on oxides, the gap in r²SCAN with a U missed measured ones by 0.5 eV on average, and was about as often too wide as too narrow.", "r²SCAN+U can choose the wrong magnetic order, or give one to a crystal that really has none."], "caution": "Some of these results are doubtful; see the notes after them.", "values": {"electron_mass_mₑ": 0.86, "electron_masses_by_direction_mₑ": {"in the ab plane": 1.7, "along c": 0.43}, "electron_density_of_states_mass_mₑ": 0.98, "effective_density_of_conduction_states_at_300_K_per_cm3": 2.4e+19, "distance_to_the_next_conduction_band_of_its_spin_eV": 0.06, "hole_mass_mₑ": 3.5, "hole_masses_by_direction_mₑ": {"in the ab plane": 2.8, "along c": 6.6}, "hole_density_of_states_mass_mₑ": 8.1, "effective_density_of_valence_states_at_300_K_per_cm3": 5.8e+20, "distance_to_the_next_valence_band_of_its_spin_eV": 0.0}, "structure": {"cell": {"a": 2.955, "c": 12.394}, "sites": [["Ag", "2d", "1/3", "2/3", 0.2543], ["Fe", "1a", 0, 0, 0], ["Al", "1b", 0, 0, 0.5], ["O", "2d", "1/3", "2/3", 0.0857], ["O", "2d", "1/3", "2/3", 0.4245]], "relaxed_in": "r²SCAN+U (U = 2.5 eV on Fe)", "starting_structure": "a calculated one from the Open Quantum Materials Database"}, "ground_state": {"method": "r²SCAN+U", "program": "dft", "energy_above_hull_meV_per_atom": 18, "magnetic_order": "antiferromagnetic"}, "notes_on_the_results": {"notes": ["A check of the slopes at some points suggests that the interpolation makes the holes about 12% too heavy."], "on_the_method": {"known_error": "We have no test on magnets or on bands as narrow as its holes', whose masses depend strongly on the functional and the U, and whose real carriers often hop as small polarons."}}, "run_times": {"this_property": ["r²SCAN+U single point with band energies, 10 runs (32 atoms, 192 k-points, spin-polarised): from 34 s (bands at 1 k-point) to 2.3 min (bands at 255 k-points) on 16 vCPUs (AMD EPYC), summing to 14 min.", "BoltzTraP2, band interpolation and Boltzmann transport (32 atoms, 18 bands, 791 irreducible k-points): 35 s on 4 vCPUs (AMD EPYC).", "Together these used 3.7 vCPU-hours."]}}